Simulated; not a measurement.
{"material": "amorphous SiO₂/largely crystalline HfO₂ with an oxide layer of 75% Zr and 25% Ti", "family": "dipole layers between amorphous silica and largely crystalline hafnia", "design": {"dopant": "Zr", "codopant": "Ti", "share": 25}, "added_cations_1e14_per_cm2": {"Ti": 1.81, "Zr": 5.44}, "method": "Learned potentials made this structure. NEP89 quenched the two films, and PET-MAD relaxed them, and then, with every mass set to 25 u, melted the middle of the stack at 5000 K, held it at 3200 K for 4.5 ps, cooled it to 1400 K in 9 ps and then to 100 K, and relaxed it. r²SCAN at 500 eV (PAW, Γ point, dipole correction) then relaxed it for up to 12 steps, towards 0.12 eV/Å. Atoms tagged 0 stayed where the potentials put them, and those tagged 2 moved as one body. The undoped stacks' and crystalline oxides' values were calculated beforehand in the DFT code, with the same PAW files. A threshold shift is the vacuum step of a blank, which is the same stack with a layer of HfO₂, less this stack's.", "check_against_measurements": "This method missed its check: for six elements, differences between mean shifts were 0.32 V off, where 0.25 was allowed and predicting no change gives 0.44. That supports a large change's direction, and not its size. The other quantities are unchecked. Measured with Ti alone, in other stacks: about +0.25 V for 1 nm of its oxide (Maeng et al., Applied Physics Letters 96, 082905, 2010). No measured shift was compared for Zr.", "limits": "There is no silicon channel, gate metal or fixed charge, and the layer was put at the interface by hand. The potentials have no explicit long-range electrostatics. PET-MAD's energies favour large dipoles more than r²SCAN's do, so it probably exaggerates differences between layers. The slab's free faces can set its gap. The melt's height is fixed by an assumed volume for each oxide, which the added thickness mostly repeats.", "note": "This is one small glass. Its step scatters from glass to glass by 0.6 to 1.2 V, depending on the layer, so only the mean of many is a prediction. A state's shares are as the DFT code divides it among the atoms, and another division would give other shares.", "zero_of_the_shifts": "The blank only adds HfO₂ to HfO₂, which should shift nothing, yet its vacuum step lies 0.26 ± 0.05 V from that of the stack with no layer, for an unknown cause. So the zero of these shifts is unsure by about that much, and those from the blank were mostly more negative than the measured ones. This layer's mean shift is negative from the blank and positive from the stack with no layer, so the calculation doesn't show which way it moves a threshold.", "threshold_shift_of_all_cells_V": {"mean": -0.047, "standard_error": 0.061, "cells": 127, "mean_from_the_stack_with_no_layer": 0.218}, "r2SCAN": {"vacuum_step_hafnia_less_silica_eV": -1.501, "slab_gap_eV": 3.467, "highest_filled_state_shares": {"O": 0.95, "Si": 0.0, "Hf": 0.04, "Zr": 0.0, "Ti": 0.01}, "lowest_empty_state_shares": {"O": 0.23, "Si": 0.0, "Hf": 0.04, "Zr": 0.05, "Ti": 0.69}, "threshold_shift_V": -0.427, "largest_force_left_eV_per_angstrom": 0.059, "dopants": {"Ti": {"effective_coordination_number": 4.36, "oxygen_bond_angstrom": 1.865, "share_of_its_oxygens_on_Si": 0.12, "share_of_its_oxygens_on_Hf": 0.5}, "Zr": {"effective_coordination_number": 5.01, "oxygen_bond_angstrom": 2.063, "share_of_its_oxygens_on_Si": 0.25, "share_of_its_oxygens_on_Hf": 0.62}}, "Si_O_Si_bridges": 44, "oxygens_on_one_Si": 8, "O_O_bonds": 0}, "structure_from_the_learned_potentials": {"cell_angstrom": [10.5, 10.5, 29.0], "elements": "O O O O Si O O Si Si Si O O Si O O O O Si Si O O O O O Si Si O Si O O O O O Si Si Si O Si Si Si Si O O O O O O Si O O O O O O O O O O Si Si Si O O Si O O Si O O O Si O O O O O Hf O O Hf O O O O Hf O O O O O O O Hf O Hf O Hf O O Hf O O Hf Hf Hf Hf O Hf Hf O O Hf O O Hf O O O O O O Hf Hf O Hf O O O O O Hf Hf Hf O O Hf O Hf O O Hf O O O O O Zr O O O O O O O Ti O Zr O O Zr Zr Zr O O O Zr Ti O", "tags": "101101000001100010010001011001010111111110001101100101011110111010010001211112222122122111112211122211121112211212122121211121121212222212211222111111111111111111111111", "positions_angstrom": [[2.553, 6.677, 10.191], [8.428, 9.501, 7.364], [1.321, 2.519, 9.446], [0.229, 4.523, 15.686], [6.46, 1.243, 5.888], [6.603, 5.432, 13.071], [7.334, 5.438, 5.605], [0.918, 10.482, 6.402], [5.293, 10.36, 8.133], [8.407, 6.592, 6.063], [3.147, 2.494, 5.971], [7.909, 6.238, 10.958], [5.438, 6.591, 12.879], [2.041, 4.934, 5.941], [6.105, 4.55, 7.855], [6.341, 0.931, 7.48], [4.794, 10.412, 9.713], [0.314, 2.493, 8.215], [7.405, 8.448, 8.06], [2.135, 9.871, 9.96], [0.814, 1.424, 7.125], [8.409, 8.034, 5.233], [5.873, 8.886, 7.671], [4.877, 5.417, 9.883], [0.693, 5.272, 6.809], [7.515, 7.804, 11.141], [5.62, 1.728, 12.109], [3.574, 0.929, 6.016], [9.287, 2.164, 8.608], [5.213, 2.754, 9.665], [3.861, 0.274, 7.492], [2.346, 6.05, 18.312], [2.281, 0.068, 5.504], [0.736, 9.46, 9.224], [1.455, 5.115, 14.774], [0.187, 4.696, 12.063], [2.932, 4.121, 10.85], [1.038, 6.545, 9.625], [8.988, 1.172, 9.953], [7.691, 4.946, 11.916], [3.448, 0.017, 10.686], [7.872, 6.982, 7.555], [10.147, 10.115, 5.454], [5.003, 0.852, 5.218], [8.553, 8.673, 12.018], [0.318, 7.981, 9.745], [0.218, 3.897, 7.474], [6.324, 2.293, 10.772], [0.832, 3.203, 11.916], [9.927, 5.966, 6.038], [1.153, 6.205, 8.037], [6.088, 7.773, 11.977], [7.592, 0.254, 5.228], [0.972, 5.468, 13.256], [3.555, 4.084, 7.982], [7.341, 1.222, 10.045], [4.059, 6.06, 12.25], [7.144, 3.658, 11.135], [2.011, 2.8, 10.868], [6.264, 4.364, 6.223], [3.566, 5.598, 10.801], [9.965, 10.407, 9.571], [0.297, 5.472, 10.621], [4.898, 4.13, 8.895], [2.927, 1.516, 11.16], [6.743, 2.852, 5.773], [3.355, 4.049, 6.356], [4.312, 1.482, 15.117], [0.94, 9.397, 7.606], [4.732, 4.597, 5.668], [8.635, 9.6, 5.755], [7.429, 8.48, 9.678], [4.558, 9.602, 21.967], [2.716, 4.112, 14.719], [7.488, 5.334, 17.39], [4.634, 9.476, 18.631], [4.718, 0.22, 17.055], [7.326, 0.856, 23.726], [2.029, 9.6, 21.76], [0.786, 2.602, 23.349], [7.326, 7.858, 23.738], [6.203, 7.173, 19.315], [7.326, 4.351, 23.732], [4.883, 4.356, 23.775], [0.663, 7.074, 17.39], [4.883, 7.85, 23.778], [4.562, 2.604, 21.962], [8.498, 8.178, 20.138], [10.48, 8.251, 15.89], [2.754, 0.486, 17.45], [3.264, 4.531, 20.162], [4.628, 6.789, 17.072], [6.031, 2.603, 23.355], [9.805, 9.602, 21.969], [3.856, 3.191, 16.014], [5.584, 4.234, 15.934], [5.486, 2.434, 19.778], [4.884, 0.855, 23.778], [7.278, 6.111, 21.777], [6.03, 9.602, 23.358], [8.598, 4.49, 20.191], [0.864, 8.172, 19.257], [9.31, 2.686, 19.605], [0.781, 6.103, 23.351], [2.002, 2.131, 19.044], [9.915, 9.605, 19.349], [8.204, 2.888, 16.142], [3.443, 7.853, 22.246], [6.026, 6.104, 23.358], [10.252, 5.768, 18.72], [7.47, 2.651, 18.763], [8.69, 7.854, 22.26], [8.986, 0.777, 20.156], [7.276, 9.604, 21.773], [4.397, 6.088, 19.07], [4.56, 6.105, 21.958], [10.139, 4.356, 23.78], [5.548, 4.397, 18.982], [2.08, 7.856, 23.724], [6.174, 0.67, 20.035], [9.806, 6.106, 21.965], [1.372, 5.417, 19.894], [6.505, 9.283, 19.574], [3.636, 1.374, 19.952], [3.446, 4.354, 22.243], [1.906, 6.461, 15.575], [1.14, 0.292, 19.532], [2.033, 2.605, 21.76], [7.44, 7.634, 15.444], [2.08, 4.35, 23.718], [2.609, 9.348, 19.133], [3.448, 0.853, 22.244], [8.694, 4.355, 22.258], [10.14, 0.854, 23.778], [9.809, 2.606, 21.966], [0.785, 9.6, 23.35], [3.465, 7.723, 20.126], [8.697, 0.854, 22.255], [2.08, 0.851, 23.714], [10.367, 2.406, 17.918], [8.551, 8.975, 16.345], [2.03, 6.109, 21.765], [10.137, 7.851, 23.782], [7.282, 2.609, 21.771], [2.256, 8.554, 17.211], [9.466, 10.159, 14.756], [8.666, 10.385, 12.967], [4.924, 6.942, 14.385], [7.167, 9.727, 17.755], [2.689, 3.222, 17.568], [0.581, 1.626, 15.397], [9.975, 10.194, 17.485], [2.261, 9.364, 14.635], [5.309, 2.126, 17.571], [10.085, 2.854, 16.181], [4.818, 9.474, 15.521], [0.925, 10.138, 15.878], [9.139, 4.573, 12.529], [9.066, 7.663, 17.81], [8.158, 6.272, 19.179], [6.19, 6.254, 15.992], [4.991, 0.398, 13.49], [9.28, 1.239, 11.581], [3.928, 9.906, 12.115], [0.732, 3.534, 19.877], [3.372, 7.991, 15.505], [6.89, 3.498, 17.245], [6.876, 10.457, 13.708]]}, "structure_after_r2SCAN": {"cell_angstrom": [10.5, 10.5, 29.0], "elements": "O O O O Si O O Si Si Si O O Si O O O O Si Si O O O O O Si Si O Si O O O O O Si Si Si O Si Si Si Si O O O O O O Si O O O O O O O O O O Si Si Si O O Si O O Si O O O Si O O O O O Hf O O Hf O O O O Hf O O O O O O O Hf O Hf O Hf O O Hf O O Hf Hf Hf Hf O Hf Hf O O Hf O O Hf O O O O O O Hf Hf O Hf O O O O O Hf Hf Hf O O Hf O Hf O O Hf O O O O O Zr O O O O O O O Ti O Zr O O Zr Zr Zr O O O Zr Ti O", "tags": "101101000001100010010001011001010111111110001101100101011110111010010001211112222122122111112211122211121112211212122121211121121212222212211222111111111111111111111111", "positions_angstrom": [[2.584, 6.674, 10.191], [8.428, 9.501, 7.364], [1.314, 2.54, 9.459], [0.711, 4.747, 15.549], [6.46, 1.243, 5.888], [6.716, 5.416, 12.897], [7.334, 5.438, 5.605], [0.918, 10.482, 6.402], [5.293, 10.36, 8.133], [8.407, 6.592, 6.063], [3.147, 2.494, 5.971], [8.075, 6.23, 10.835], [5.596, 6.608, 12.729], [2.041, 4.934, 5.941], [6.105, 4.55, 7.855], [6.341, 0.931, 7.48], [4.826, 10.434, 9.695], [0.314, 2.493, 8.215], [7.405, 8.448, 8.06], [2.162, 9.863, 9.955], [0.814, 1.424, 7.125], [8.409, 8.034, 5.233], [5.873, 8.886, 7.671], [4.908, 5.424, 9.873], [0.693, 5.272, 6.809], [7.7, 7.798, 11.068], [5.683, 1.797, 12.067], [3.574, 0.929, 6.016], [9.287, 2.164, 8.608], [5.267, 2.762, 9.648], [3.861, 0.274, 7.492], [2.834, 6.305, 18.029], [2.281, 0.068, 5.504], [0.762, 9.451, 9.223], [1.869, 5.322, 14.544], [0.304, 4.723, 12.024], [2.996, 4.119, 10.843], [1.075, 6.541, 9.614], [9.013, 1.165, 9.91], [7.844, 4.938, 11.788], [3.486, 0.015, 10.66], [7.872, 6.982, 7.555], [10.147, 10.115, 5.454], [5.003, 0.852, 5.218], [8.758, 8.635, 11.945], [0.355, 7.973, 9.754], [0.218, 3.897, 7.474], [6.406, 2.303, 10.727], [0.927, 3.216, 11.958], [9.927, 5.966, 6.038], [1.153, 6.205, 8.037], [6.244, 7.774, 11.83], [7.592, 0.254, 5.228], [1.186, 5.581, 13.085], [3.555, 4.084, 7.982], [7.372, 1.159, 10.037], [4.149, 6.124, 12.222], [7.326, 3.632, 11.014], [2.056, 2.802, 10.862], [6.264, 4.364, 6.223], [3.608, 5.608, 10.803], [9.988, 10.391, 9.564], [0.346, 5.419, 10.546], [4.898, 4.13, 8.895], [2.962, 1.509, 11.136], [6.743, 2.852, 5.773], [3.355, 4.049, 6.356], [4.665, 1.662, 14.959], [0.94, 9.397, 7.606], [4.732, 4.597, 5.668], [8.635, 9.6, 5.755], [7.53, 8.533, 9.652], [5.084, 9.878, 21.68], [3.149, 4.348, 14.433], [8.001, 5.556, 17.114], [5.116, 9.741, 18.392], [5.14, 0.513, 16.84], [7.853, 1.132, 23.44], [2.555, 9.877, 21.474], [1.313, 2.879, 23.063], [7.853, 8.134, 23.452], [6.707, 7.411, 19.057], [7.853, 4.627, 23.446], [5.41, 4.633, 23.489], [1.128, 7.293, 17.114], [5.41, 8.127, 23.491], [5.088, 2.881, 21.675], [9.013, 8.429, 19.848], [10.966, 8.489, 15.579], [3.184, 0.722, 17.249], [3.784, 4.817, 19.891], [5.137, 7.043, 16.851], [6.558, 2.879, 23.069], [10.332, 9.878, 21.683], [4.353, 3.461, 15.694], [6.095, 4.473, 15.649], [6.036, 2.708, 19.528], [5.411, 1.131, 23.491], [7.804, 6.387, 21.491], [6.557, 9.878, 23.072], [9.116, 4.746, 19.913], [1.332, 8.412, 19.024], [9.848, 2.96, 19.313], [1.308, 6.379, 23.065], [2.525, 2.358, 18.721], [10.42, 9.887, 19.106], [8.698, 3.085, 15.859], [3.97, 8.129, 21.96], [6.552, 6.38, 23.072], [10.753, 6.008, 18.478], [8.001, 2.924, 18.492], [9.217, 8.131, 21.974], [9.508, 1.067, 19.881], [7.803, 9.88, 21.487], [4.91, 6.334, 18.807], [5.087, 6.381, 21.672], [10.665, 4.633, 23.494], [6.053, 4.647, 18.666], [2.606, 8.132, 23.438], [6.687, 0.932, 19.724], [10.333, 6.382, 21.679], [1.883, 5.684, 19.616], [6.995, 9.522, 19.323], [4.164, 1.683, 19.665], [3.973, 4.63, 21.957], [2.347, 6.699, 15.277], [1.643, 0.542, 19.305], [2.56, 2.882, 21.474], [7.916, 7.851, 15.15], [2.606, 4.626, 23.431], [3.075, 9.575, 18.893], [3.975, 1.129, 21.958], [9.221, 4.631, 21.972], [10.666, 1.13, 23.492], [10.336, 2.883, 21.68], [1.312, 9.877, 23.064], [3.967, 7.966, 19.855], [9.223, 1.13, 21.969], [2.606, 1.127, 23.428], [10.882, 2.593, 17.629], [9.024, 9.174, 16.099], [2.557, 6.386, 21.478], [10.664, 8.127, 23.496], [7.808, 2.885, 21.485], [2.694, 8.779, 16.981], [9.815, 10.398, 14.553], [8.871, 10.41, 12.816], [5.277, 7.088, 14.24], [7.739, 9.926, 17.554], [3.243, 3.468, 17.268], [1.068, 1.838, 15.093], [10.497, 10.39, 17.227], [2.859, 9.674, 14.461], [5.849, 2.373, 17.29], [10.563, 3.042, 15.906], [5.299, 9.667, 15.389], [1.367, 10.364, 15.591], [9.261, 4.625, 12.516], [9.556, 7.816, 17.489], [8.655, 6.508, 18.905], [6.691, 6.483, 15.755], [5.139, 0.381, 13.4], [9.382, 1.345, 11.495], [4.04, 9.889, 12.041], [1.271, 3.782, 19.556], [3.84, 8.192, 15.36], [7.391, 3.717, 16.958], [7.074, 10.498, 13.477]]}, "run_times": ["melt and quench of 2 cells with the learned potential PET-MAD, 64 runs (168 atoms): 2,771 to 4,837 s each on 4 vCPUs (AMD EPYC, Intel Xeon).", "r²SCAN relaxation, 128 runs (168 atoms): 106 to 725 s each on 16 vCPUs (AMD EPYC, Intel Xeon).", "HSE06 single point, 4 runs (168 atoms): 511 to 561 s each on 16 vCPUs (AMD EPYC)."]}